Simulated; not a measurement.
{"formula": "K3MnO3Se", "space_group": "R3c", "property": "relaxed structure and formation energy", "method": {"name": "r²SCAN", "program": "dft", "known_error": "On oxides and halides in our tests, it missed measured formation enthalpies by 0.07 eV per atom and volumes by 1% on average. Its competing phases and elements may have used any of our builds. Put on one zero, their energies agreed within 0.13 meV per atom in nine of ten, but about one magnetic run in fifty ended in another state."}, "notes": ["A learned potential took the relaxation's first steps, and DFT finished it. No distortion of lower symmetry was looked for, except any that an order of spins or orbitals brings, so the crystal may be unstable against one.", "The hull is built from a list of measured and predicted phases of these elements, in the same method. Most of those were relaxed by a learned potential and then loosely by DFT, which in a few left the potential's cell as it was.", "In our tests the cohesive energies of 22 transition metals missed by 0.4 eV per atom on average, and a compound carries its elements' errors in proportion.", "Our list of phases has no other structure of this formula, so none was compared.", "r²SCAN can choose the wrong magnetic order, or give one to a crystal that really has none."], "caution": "Some of these results are doubtful; see the notes after them.", "values": {"formation_energy_eV_per_atom": -1.719, "energy_above_hull_meV_per_atom": 23, "cohesive_energy_eV_per_atom": 3.82, "band_gap_eV": 1.86, "gap_is_direct": true, "least_direct_gap_eV": 1.86, "density_g_per_cm3": 2.83, "volume_Å3_per_atom": 21.95, "magnetic_order": "antiferromagnetic", "kind_of_order_is_decided_in_this_method": true, "net_moment_μB_per_formula_unit": 0.0, "dimensions_of_bonding": 3, "is_polar": true, "nearest_neighbours_Å": {"Mn–O": 1.67, "Mn–Se": 2.33, "K–O": 2.7}, "neighbours": {"K": "4 O at 2.70 to 2.83 Å, 1 Mn at 3.29 Å and 2 Se at 3.37 and 3.41 Å", "Mn": "3 O at 1.67 Å and 1 Se at 2.33 Å [MnO₃Se tetrahedron, angles 105 to 113°]", "O": "1 Mn at 1.67 Å and 4 K at 2.70 to 2.83 Å", "Se": "1 Mn at 2.33 Å and 6 K (3 at 3.37 and 3 at 3.41 Å)"}, "shortest_distances_of_other_pairs_Å": {"K–K": 3.77}, "lowest_mixture_of_other_formulas": [{"formula": "KMn2O4", "space_group": "Pmmn", "share_of_atoms": 0.35, "formation_energy_eV_per_atom": -2.088, "structure_is_by_analogy": true}, {"formula": "K2Se", "space_group": "Fm-3m", "share_of_atoms": 0.3, "formation_energy_eV_per_atom": -1.299, "structure_is_from": "the Materials Project"}, {"formula": "K3MnO4", "space_group": "Pnma", "share_of_atoms": 0.2, "formation_energy_eV_per_atom": -1.902, "structure_is_by_analogy": true}, {"formula": "K2SeO3", "space_group": "P-3", "share_of_atoms": 0.15, "formation_energy_eV_per_atom": -1.605, "structure_is_by_analogy": true}], "energy_above_that_mixture_meV_per_atom": 23}, "structure": {"cell": {"a": 9.592, "c": 13.222}, "sites": [["K", "18b", 0.0047, 0.3204, 0], ["Mn", "6a", 0, 0, 0.292], ["O", "18b", 0.0057, 0.1707, 0.8255], ["Se", "6a", 0, 0, 0.1157]], "relaxed_in": "r²SCAN", "before_relaxation": {"source": "a calculated one, made by putting other elements into a structure from the Materials Project or the Crystallography Open Database and relaxing it with the learned potential PET-OMat", "space_group": "R3c", "cell": {"a": 9.667, "c": 13.703}, "sites": [["K", "18b", 0.0018, 0.3151, 0], ["Mn", "6a", 0, 0, 0.2933], ["O", "18b", 0.0044, 0.1729, 0.8251], ["Se", "6a", 0, 0, 0.1215]]}}, "notes_on_the_results": {"notes": ["The formation energy is relative to bcc K, antiferromagnetic δ-Mn (lower in r²SCAN than its usual form), O₂ molecules and trigonal Se.", "The band gap is direct, at a point near k = (0, 0, 1.14). The valence bands are as high at the zone-boundary point k = (0, 0, 1.5), to within 0.01 eV. Here k is in the reciprocal axes of the conventional cell.", "Without a U, the gap in r²SCAN of a compound with moments on an open d shell can be several times too narrow."]}, "run_times": {"relaxation_and_ground_state": ["The learned potential PET-OMat, first guess at the structure, which DFT may not use (16 atoms): 9 s on 4 vCPUs (AMD EPYC).", "r²SCAN single point, 2 runs (16 atoms, spin-polarised): 7 s (32 k-points) and 18 s (112 k-points) on 16 vCPUs (AMD EPYC).", "r²SCAN relaxation (16 atoms, 32 k-points, spin-polarised, 5 steps): 16 s on 16 vCPUs (AMD EPYC).", "r²SCAN single point, 3 runs (16 atoms, 32 k-points, light settings): from 7 s to 23 s (spin-polarised) on 4 vCPUs (Intel Xeon), summing to 42 s.", "r²SCAN single point, 5 runs (spin-polarised): from 12 s (16 atoms, 112 k-points) to 28 s (32 atoms, 16 k-points, light settings) on 16 vCPUs, summing to 88 s.", "r²SCAN single point with band energies, 2 runs (16 atoms, 112 k-points, spin-polarised): 32 s (bands at 34 k-points) and 70 s (bands at 54 k-points) on 16 vCPUs (Intel Xeon).", "Together these used 65 vCPU-minutes."]}}